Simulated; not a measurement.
{"film": "amorphous Ga–Zn oxide (Ga:Zn = 1:5)", "defect": "one added F", "series": "Added F atoms in amorphous Ga–Zn oxide (Ga:Zn = 1:5), from site to site", "method": "Plane-wave PAW DFT in our DFT code, at the one k-point (¼, ¼, ¼) and at the film's own fixed lattice. r²SCAN found the structures, with the middle of a smooth cutoff at 330 eV in the searches and then at 540 eV. HSE06, DD-PBE0 and HISS are single points at those structures, at 510 eV. DD-PBE0 has 1/ε∞ = 0.288 of exact exchange, by the film's calculated ε∞, and HISS is a double range-separated hybrid. An even number of electrons was relaxed without spin, and then tested for a lower magnetic state in r²SCAN, but not in the hybrids. \"HSE06, relaxed\" is no single point, but has each structure converged again in HSE06. At each charge DFT relaxed starting structures about the site. Where a first round of those gave a form of the wanted sort, with an even number of electrons, a learned potential proposed more. The lowest form of that sort was taken, which needn't be the lowest in the cell. Where hops were searched, it then settled, step by step, into any lower minimum that it reaches with its charge kept, either over less than 0.2 eV or, if that minimum is no hop away, by a way no higher than its lowest hop. The film wasn't annealed about it. Only the ion F⁻ was searched, between the film's atoms or in the place of an O that it pushes out. The first starts lay within about 3.5 Å of the chosen O, and were followed wherever they relaxed to. A formation energy has the Fermi level at the same method's conduction edge, counts F from ½F₂ at rest, and has Kumagai and Oba's correction for a charge's images. The edges are from a 2×2×2 mesh through Γ. Electrons that spread over more than a quarter of the atoms are the band's, and give no value. Atoms' charges and spins, lengths and harmonic wavenumbers are r²SCAN's, the last with all but the defect's own atoms held. A free energy adds the ideal gases, those atoms' modes and an O₂'s spin states, less the chosen O's three modes for each O of the film that those atoms include or replace, and no other change in the film's vibrations or edges. To see whether the glass itself had relaxed, each of r²SCAN's forms was undone and relaxed, which can miss a gain. A form one hop away wasn't, and may include one. It's the end of a hop that was recorded, and others may end lower. In, Ga and Zn count as bonded to O, F or N within 2.65, 2.35 and 2.5 Å, and to Cl within 0.35 more. Two anions are bonded within 2.1 Å, or 2.3 with Cl. A metal's count of O leaves out an added O₂. Its bond to O is broken or made if it passes that length by 0.15 Å on both sides. Coordinates are in Å from the middle of the defect's anions, or from the O that has most of a lone hole, as are a form's distances to the chosen site and to other forms. The film's change leaves out any atom that is added or taken out, with its bonds.", "film's_making": "The film is modelled by 7 cubic, periodic and stoichiometric cells of 150 atoms, with no surface and no hydrogen of their own. A learned potential cooled each from a melt, at 30 K/ps from 1,900 to 700 K, at no pressure. Most compositions were cooled more slowly, but those like this one then tend to crystallise. 1 more of this film's cells was dropped for beginning to crystallise. r²SCAN relaxed the cells to zero pressure, though a cube keeps a shear stress of about 1 GPa, and aged them: it put a vacancy (neutral, and +2) or a proton at each O, or a hydride beside each metal atom, relaxed, undid that and relaxed again, and kept any form that was over 0.04 eV lower with no O–O or metal–metal bond. A wider search can still find lower ones. A sputtered or ALD film isn't made so, and its structure may differ.", "known_errors": "At 30 sites of ten such defects in three compositions, r²SCAN's search was repeated with up to twice the starts and other random shakes. Of their 55 forms, 51 kept their energy within 0.05 eV. The other four differed by 0.3 to 0.5 eV (20 to 35% of r²SCAN's mean gap), two each way, so a search can miss a lower form. In cells four times as large, relaxed again in r²SCAN at the lower cutoff and with no new search, 55 formation energies moved by 0.13 eV, and 39 levels by 0.12 (root mean squares; both about 9% of that gap). Those of charged added O, of two holes and of two trapped electrons moved by up to 0.5. At the same structures, 16 r²SCAN levels differed in VASP by 0.04 eV, and 47 formation energies by 0.08 (root mean squares; 3 and 6% of that gap).", "lab_check": "No energy or level of this defect in an amorphous film was compared with a measurement, so those and their trends with composition are unchecked. In crystals, the enthalpies of making ZnF₂ and GaF₃ from their metals' oxides and F₂, with O₂ given off, were compared with measured ones, at 298 K and with r²SCAN's harmonic modes. HSE06's were 2.5% off (0.05 eV for each F; a root mean square), within our bar of 0.2 eV, r²SCAN's and DD-PBE0's 3%, and HISS's 6%. HSE06's gap of amorphous InGaZnO₄ is 21% under measured ones, and DD-PBE0's and HISS's are 8 to 9% over.", "cell": {"atoms": "Ga12 Zn60 O78", "side_Å": 12.43, "film's_density_g/cm³": 5.27}, "site": "cell 1, site 76, an O that was chosen at random, apart from its cell's others", "cell's_gap_eV": {"r²SCAN": 1.38, "HSE06": 2.58, "DD-PBE0": 3.65, "HISS": 3.5, "HSE06, relaxed": 2.58}, "calculated_static_permittivity_in_the_correction": 11.1, "charges": [{"charge": "−1", "starting_structures": "45", "it_is": "a fluoride ion", "its_anions": [{"atom": "F", "its_metals_(and_how_many_O_each_has)": "Zn at 1.98 Å (3 O), Zn at 2.14 Å (4 O), Zn at 2.49 Å (4 O)", "Bader_charge_e": -0.81}], "from_the_chosen_site_Å": 4.38, "film's_change": {"furthest_move": "O by 0.74 Å", "move_over_0.5_Å": "1 O and 4 Zn", "bonds_broken": "4 Zn–O", "bonds_made": "4 Zn–O"}, "atoms_within_3.5_Å_xyz": "F 0.00 0.00 0.00; Zn 1.47 1.15 0.67; Zn -1.63 0.80 -1.13; Zn 0.96 -1.12 -2.00; Zn -1.48 0.93 1.90; O -0.62 -0.22 -2.56; O 0.21 1.91 2.01; O -1.69 -1.21 2.03; O -2.26 1.85 0.38; O 2.55 -0.28 1.67; O 2.02 -2.21 -0.76; O 2.30 1.85 -0.95; O -3.07 -0.67 -1.10; Zn 1.33 -0.99 2.93", "its_own_atoms'_wavenumbers_cm⁻¹": [362, 206, 183], "formation_energy_eV": {"r²SCAN": -3.55, "HSE06": -3.61, "DD-PBE0": -4.13, "HISS": -4.28, "HSE06, relaxed": -3.62}, "of_which_the_images'_correction_in_r²SCAN_eV": 0.11, "to_add_for_a_free_energy_eV": {"against": "1 bar of F₂", "100 °C": 0.31}}], "note_on_the_runs": "A run of rough relaxations has up to four, with the time of all and the steps of the longest.", "run_times": ["rough r²SCAN relaxations of a search, in our DFT code, 13 runs (150 to 151 atoms): 92 to 2,269 s each on 4 vCPUs (AMD EPYC, Intel Xeon).", "relaxations with a learned potential, and not DFT (151 atoms): 4 s on one shared H100.", "r²SCAN relaxation and single point, in our DFT code, 3 runs (150 to 151 atoms): 178 to 200 s each on 8 vCPUs (AMD EPYC).", "single points in HSE06, DD-PBE0, HISS, with the search for lower states, in our DFT code (151 atoms): 58 s on one H100.", "HSE06 relaxation and single point, in our DFT code (151 atoms): 20 s on one H100.", "r²SCAN force constants by finite differences, in our DFT code, 2 runs (150 to 151 atoms): 144 to 178 s each on 8 vCPUs (AMD EPYC).", "the molecule F₂ in each method, with its modes, in our DFT code (2 atoms): 238 s on 8 vCPUs (AMD EPYC 9755).", "rough r²SCAN relaxations of a search, in our DFT code (150 atoms): 29 s on 8 vCPUs (AMD EPYC).", "single points in HSE06, DD-PBE0, HISS, with the search for lower states, in our DFT code (150 atoms): 35 s on one H200.", "HSE06 relaxation and single point, in our DFT code (150 atoms): 19 s on one H200.", "single points in r²SCAN, HSE06, DD-PBE0, HISS, with the search for lower states, in our DFT code (150 atoms): 97 s on one H200.", "single points in HSE06, with the search for lower states, in our DFT code (150 atoms): 37 s on one H200."]}